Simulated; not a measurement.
{"formula": "CuCrO2", "space_group": "R-3m", "property": "the electronic and static permittivities, Born charges and optical vibrations at Γ", "method": {"name": "the dielectric response, starting from the crystal as relaxed in HSE06", "program": "our DFT code", "run_in": "HSE06", "as_run": ["Our DFT code calculated the response to a field and the vibrations at Γ by perturbation theory in HSE06, for the relaxed crystal, in its magnetic order and averaged over that order's domains. The force constants come from a coarser k-mesh than usual, on which soft polar vibrations come out too soft."], "by_quantity": ["birefringence: HSE06, of the electrons alone, at long wavelengths; in size", "refractive index: HSE06, of the electrons alone, at long wavelengths"], "in_general": "Perturbation theory gives the electronic permittivity and, except in most magnets, the Born charges. Where it can't take the ground state's functional, another stands in. Harmonic vibrations give the ions' part. Against measurements, r²SCAN's electronic permittivity was typically 5% off (HSE06's 2%), at worst 31% high or 66% low, and the top frequency 3%. Across 120 crystals, r²SCAN's static permittivity was typically 4% off below 20, and 21% above. Our DFT code gives the electrons' response and force constants. A repeat uses VASP. Our own scripts take slopes where runs give only forces or Berry phases, impose symmetry and sum rules, find the modes, and apply Gonze and Lee's formulas."}, "caution": "Some of these results are doubtful; see the notes after them.", "structure": {"cell": {"a": 2.98, "c": 17.057}, "sites": [["Cu", "3a", 0, 0, 0], ["Cr", "3b", 0, 0, 0.5], ["O", "6c", 0, 0, 0.1082]], "relaxed_in": "HSE06", "starting_structure": "a measured one from the Crystallography Open Database"}, "values": {"electronic_permittivity": 5.57, "static_permittivity": 8.5, "refractive_index": 2.359, "birefringence": 0.274, "lowest_optical_vibration_at_Γ_in_cm⁻¹": 141, "highest_vibration_at_Γ_without_the_longitudinal_shift_in_cm⁻¹": 714, "highest_vibration_at_Γ_with_the_longitudinal_shift_in_cm⁻¹": 777}, "notes_on_the_results": {"notes": ["Our DFT code calculated the response to a field and the vibrations at Γ by perturbation theory in HSE06, for the relaxed crystal, in its magnetic order and averaged over that order's domains. The force constants come from a coarser k-mesh than usual, on which soft polar vibrations come out too soft.", "Electronic permittivity ε∞, with the ions held: 5.99 in the plane of a and b and 4.72 along c, with a mean of 5.57. Well below the gap and above the vibrations, the mean gives a refractive index of 2.359, and the birefringence is 0.274, with the lower index for a field along c.", "Born charges in e, as means over directions: Cu +0.91 (principal values +0.59, +0.59 and +1.54), Cr +3.13 (principal values +2.06, +3.66 and +3.66), O −2.02 (principal values −2.13, −2.13 and −1.80).", "Static permittivity, with the ions free and the cell held: 9.75 in the plane of a and b and 5.96 along c, with a mean of 8.49. Of the 2.92 that the ions add to the mean, 2.50 comes from the vibration at 499 cm⁻¹ (kinetic energy 67% O and 32% Cr) and 0.41 from that at 692 cm⁻¹ (78% O and 13% Cr). The polar vibrations' mean frequency, weighted by what each adds and taken over inverse squares, is 517 cm⁻¹. That leaves out those under 499 cm⁻¹, which together add only 0.01.", "Optical vibrations at Γ, without the longitudinal shift, in cm⁻¹: 141* (×2), 379*, 459 (×2), 499* (×2), 692*, 714. Those marked * are infrared-active. The lowest one's kinetic energy is 56% Cu, 32% Cr and 11% O, and the highest one's 100% O. With the field that a long polar wave brings, the highest frequency in any direction is 777 cm⁻¹, and that vibration's kinetic energy is 78% O and 14% Cr."]}, "run_times": {"this_calculation": ["Our DFT code, HSE06 DFPT Γ-point phonons with their ground state (16 atoms, 24 k-points, spin-polarised): 37 min on 16 vCPUs (AMD EPYC).", "Our DFT code, HSE06 single point (16 atoms, 24 k-points, spin-polarised): 58 s on 16 vCPUs (AMD EPYC).", "Our DFT code, HSE06 DFPT permittivity and Born charges with their ground state (16 atoms, 24 k-points, spin-polarised): 18 min on 16 vCPUs (AMD EPYC).", "Our DFT code, HSE06 DFPT permittivity and Born charges with their ground state (16 atoms, 126 k-points, spin-polarised): 26 min on 32 vCPUs (AMD EPYC).", "Together these used 29 vCPU-hours."]}}